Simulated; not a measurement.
{"formula": "La3Ta2N6", "space_group": "I4/mmm", "property": "Bader charges", "method": {"name": "r²SCAN, with Bader's analysis of the density", "program": "our DFT code", "known_error": "In our tests on over 100 crystals, our DFT code's and VASP's mean charges of an element differed by 0.01 e in the median, and by about 0.3 e at most, in perchlorates, where our DFT code's match a calculation with all the electrons."}, "notes": ["Sites are numbered by element in the order of the structure's list, and are given only where an element's atoms differ by 0.05 e or more.", "A Bader charge is not an oxidation state: in a salt it's usually smaller, and in an alloy it also counts how the atoms share the space.", "Our own script averages the atoms' charges, and gives any maximum of the density on a bond between two like atoms of a non-metal or metalloid to those atoms.", "Electrons between the atoms, as in an electride, count as an atom's unless the density has a maximum there.", "The values leave out spin–orbit coupling."], "structure": {"cell": {"a": 4.07, "c": 20.177}, "sites": [["La", "2a", 0, 0, 0], ["La", "4e", 0, 0, 0.1805], ["Ta", "4e", 0, 0, 0.3988], ["N", "4e", 0, 0, 0.3024], ["N", "8g", 0, 0.5, 0.0861]], "relaxed_in": "r²SCAN", "starting_structure": "a measured one from the Crystallography Open Database"}, "values": {"mean_charges_e": {"La": 1.88, "Ta": 2.32, "N": -1.72}, "charges_of_unlike_sites_e": {"N1": -1.68, "N2": -1.73}, "mean_basin_volumes_Å3": {"La": 19.2, "Ta": 11.7, "N": 14.4}}, "ground_state": {"method": "r²SCAN", "program": "our DFT code", "energy_above_hull_meV_per_atom": 0, "magnetic_order": "none"}, "run_times": {"this_property": ["Our DFT code, r²SCAN single point with Bader charges (11 atoms, 576 k-points): 30 s on 4 vCPUs (AMD EPYC)."]}}